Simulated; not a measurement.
{"series": "On bare MgO(100), one Mg atom takes one CF₃COO after another", "what_changes": "their number", "about": "These values are gathered from the members' own records, and the series may have further members that aren't given here. A pair of members is compared in the methods that have both. The methods disagree on it if two put it in opposite orders, each by more than any stated margin, and it's otherwise too close to tell if one is within that margin. Signs are counted likewise. A percentage is null where the mean size is within the margin. Agreement between methods doesn't show that they're right.", "quantities": [{"quantity": "the energy to take up the last ligand from its acid, in eV", "methods_and_checks": ["A model of a step in thermal atomic layer etching. Materials and reagents are varied systematically, so this pair needn't be a known or workable etch. Each value is the energy of its equation's right side less the left, so a large positive one is a very unfavourable step. What isn't in square brackets is a gas. Each gas is the one written molecule, though some would condense or form dimers, as those of Al and Ga do strongly. Plane-wave PAW DFT, with no zero-point terms. Learned potentials proposed the structures, r²SCAN+rVV10 converged them, and any other method is a single point on those. RPBE has no dispersion term, so can put a state that dispersion binds, as it does a large adsorbed molecule, far too high. This sort missed our check against whether acetylacetone etches oxide powders continuously, a little or not at all, which tests only an order. Over 9 cases, the energy of an atom's whole removal from one flat face in r²SCAN+rVV10 put 7 of 20 like pairs (35%) in the measured order, where the mark was 75% and chance gives 50%. So these energies alone don't tell which oxides an acid etches. No other acid was tested. Split afterwards, 4 of 6 pairs of one valence were right, but only 3 of the other 14. The likely reason is that these energies lack the entropy of the gas that is used up, and so favour a metal that takes more ligands. With two or more ligands on the atom, one search alone can miss a far lower form. "], "members": [{"member": "1", "note": "[surface] + CF₃COOH → [Mg with 1 CF₃COO, 1 H].", "r²SCAN+rVV10": -2.06, "HSE06-D3(BJ)": -1.97, "rev-vdW-DF2": -1.66, "RPBE": -0.7, "ωB97M-V": -2.0}, {"member": "2", "note": "[Mg with 1 CF₃COO, 1 H] + CF₃COOH → [Mg with 2 CF₃COO, 2 H]. By a learned potential, the surface with 2 CF₃COO on its Mg atom and 2 H on its O atoms is metastable by about 0.9 eV.", "r²SCAN+rVV10": -1.15, "HSE06-D3(BJ)": -0.99, "rev-vdW-DF2": -0.85, "RPBE": 0.09, "ωB97M-V": -1.11}], "agreement": {"margin": 0.03, "all methods but RPBE": {"on_each_member's_sign": {"agree": 2, "disagree": 0}, "on_each_pair's_order": {"agree": 1, "disagree": 0}}, "all methods": {"on_each_member's_sign": {"agree": 1, "disagree": 1}, "on_each_pair's_order": {"agree": 1, "disagree": 0}}, "HSE06-D3(BJ) against r²SCAN+rVV10": {"on_each_member's_sign": {"agree": 2, "disagree": 0}, "on_each_pair's_order": {"agree": 1, "disagree": 0}, "mean_difference": 0.125, "mean_absolute_difference_as_percent_of_the_mean_size": 7.8, "mean_absolute_difference_in_changes_between_members_as_percent_of_their_mean_size": 7.7}, "rev-vdW-DF2 against r²SCAN+rVV10": {"on_each_member's_sign": {"agree": 2, "disagree": 0}, "on_each_pair's_order": {"agree": 1, "disagree": 0}, "mean_difference": 0.35, "mean_absolute_difference_as_percent_of_the_mean_size": 21.8, "mean_absolute_difference_in_changes_between_members_as_percent_of_their_mean_size": 11.0}, "ωB97M-V against r²SCAN+rVV10": {"on_each_member's_sign": {"agree": 2, "disagree": 0}, "on_each_pair's_order": {"agree": 1, "disagree": 0}, "mean_difference": 0.05, "mean_absolute_difference_as_percent_of_the_mean_size": 3.1, "mean_absolute_difference_in_changes_between_members_as_percent_of_their_mean_size": 2.2}, "RPBE against r²SCAN+rVV10": {"on_each_member's_sign": {"agree": 1, "disagree": 1}, "on_each_pair's_order": {"agree": 1, "disagree": 0}, "mean_difference": 1.3, "mean_absolute_difference_as_percent_of_the_mean_size": 81.0, "mean_absolute_difference_in_changes_between_members_as_percent_of_their_mean_size": 13.2}}}]}